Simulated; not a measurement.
{"formula": "GeO2", "space_group": "Pbcn", "property": "dielectric response", "method": {"name": "r²SCAN perturbation theory, at 0 K", "program": "dft", "known_error": "In our tests against measurements, in r²SCAN, electronic permittivities of main-group and closed-shell compounds were typically 4% too high (65 crystals), and static ones under 20 were 4% off (85, mostly measured at room temperature)."}, "notes": ["The indices and the reflectance, at normal incidence, hold well below the gap and above the vibrations, and the polarisability is by Clausius and Mossotti's relation. A single permittivity is a mean over directions, and the single index and the reflectance follow from the mean electronic permittivity. The principal indices are listed lowest first, and the birefringence is their spread.", "Tensors have x along a and y in the plane of a and b, and a Born tensor is that of the atom at its site's listed position, with a row for each direction of the field.", "The listed frequencies are harmonic, at Γ and transverse, with each degenerate set given once. Stability away from Γ wasn't calculated.", "The remaining notes are on the crystal's structure and ground state.", "The gap in r²SCAN is typically 20 to 30% too narrow, by our tests."], "values": {"static_permittivity": 13.0, "electronic_permittivity": 4.11, "ionic_permittivity": 8.9, "refractive_index": 2.03, "principal_refractive_indices": [2.003, 2.027, 2.048], "birefringence": 0.045, "reflectance_below_the_gap": 0.115, "electronic_polarisability_Å3_per_formula_unit": 3.32, "static_permittivity_tensor": [[13.3, 0, 0], [0, 13.7, 0], [0, 0, 12.0]], "electronic_permittivity_tensor": [[4.01, 0, 0], [0, 4.11, 0], [0, 0, 4.19]], "born_charges_e": [{"site": "Ge", "mean": 4.27, "tensor": [[4.14, 0, -0.23], [0, 4.3, 0], [-0.11, 0, 4.36]]}, {"site": "O", "mean": -2.13, "tensor": [[-2.07, -0.58, -0.45], [-0.63, -2.15, -0.04], [-0.36, 0.1, -2.18]]}], "infrared_active_frequencies_cm-1": [262, 271, 310, 356, 404, 432, 554, 571, 571, 643, 722], "permittivity_that_each_adds": [0.48, 0.39, 1.68, 2.59, 0.54, 1.0, 0.77, 0.6, 0.67, 0.17, 0.01], "other_optical_frequencies_cm-1": [199, 204, 218, 288, 296, 311, 337, 405, 406, 419, 446, 504, 522, 552, 558, 613, 622, 699, 719, 742, 790, 820], "highest_polar_longitudinal_frequency_cm-1": 807}, "measured": ["Measured on GeO2 (P42/mnm): electronic permittivity 4.1 (in the basal plane).", "Measured on GeO2 (P42/mnm): electronic permittivity 4.4 (along c).", "Measured on GeO2 (rutile-type, P42/mnm): highest zone-centre phonon 873 cm⁻¹ (300 K, micro-Raman spectroscopy).", "Measured on GeO2 (quartz, P3121): refractive index 1.735.", "Measured on GeO2 (phase not stated): refractive index 2.016 (at 589 nm, 6-coordinate polymorph).", "Measured on GeO2 (amorphous): refractive index 1.607 (at 589 nm).", "Measured on GeO2 (hexagonal, P3121): size of the birefringence 0.04.", "Measured on GeO2 (phase not stated): static permittivity 7.44 (in the basal plane, 298 K, infrared).", "Measured on GeO2 (P42/mnm): static permittivity 14.5 (single crystal, in the basal plane, infrared reflectance)."], "structure": {"cell": {"a": 4.311, "b": 5.326, "c": 4.771}, "sites": [["Ge", "4c", 0, 0.1578, 0.25], ["O", "8d", 0.2319, 0.1133, 0.5793]], "relaxed_in": "r²SCAN", "starting_structure": "a calculated one from the Materials Project"}, "ground_state": {"method": "r²SCAN", "program": "dft", "energy_above_hull_meV_per_atom": 36, "magnetic_order": "none"}, "notes_on_the_results": {"notes": ["Of the 8.90 that the ions add to the mean permittivity, 2.59 comes from the vibration at 356 cm⁻¹ (kinetic energy 75% O and 25% Ge), 1.68 from that at 310 cm⁻¹ (76% O and 24% Ge) and 1.00 from that at 432 cm⁻¹ (84% O and 16% Ge). The lowest vibration that adds 0.1 or more is at 262 cm⁻¹ (92% Ge), and adds 0.48. The polar vibrations' mean frequency, weighted by what each adds and taken over inverse squares, is 368 cm⁻¹.", "The lowest optical vibration's kinetic energy is 97% Ge, and the highest one's 98% O.", "The structure's symmetry forbids piezoelectricity.", "The remaining notes are on the crystal's structure and ground state.", "The crystal lies 36 meV per atom above another structure of this formula, one from the Materials Project in space group P4_2/mnm."]}, "run_times": {"this_property": ["r²SCAN DFPT Γ-point phonons, permittivity and Born charges with their ground state (12 atoms, 150 k-points, 600-point k-mesh for the field's response in a reduced basis): 96 s on 16 vCPUs (AMD EPYC)."]}}